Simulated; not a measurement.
{"formula": "Zr2Au3Zn5", "space_group": "Cmc2_1", "property": "orbital make-up of the electronic states", "method": {"name": "r²SCAN, with Löwdin's projections of the states", "program": "our DFT code", "known_error": "In our tests on 61 crystals, our DFT code and VASP agreed within 0.05 eV on a centre and 1 point on a share nine times in ten, but another choice of orbitals often changes a share by 10 to 60% of itself, and typically moves a centre by 0.1 eV, or by 0.3 for an early metal's d and 0.7 for a metal's p."}, "notes": ["Our DFT code projects the states on free atoms' orbitals, made orthogonal by Löwdin's method, and our own script averages over energy, so counts and shares are approximate.", "A shell's centre is the mean energy of the middle 80% of its filled states, over all its element's atoms, and its marks are the means around their 10% and 90% points. Its count includes its share of the bonds, so a formally empty shell has one too.", "In our tests against measurement (in arXiv:1505.05245 and arXiv:2007.11150), r²SCAN put the d states of Zn and Cd 1.6 to 3.2 eV too high.", "Energies are from the Fermi level, and states are counted down to −12 eV, or −17 for Zr 4d and Zn 3d. A shell may have gaps between its marks, so its centre is a mean and needn't be a level. Weight in a distant band can pull a mark far out, and the centre too.", "Densities of states are of both spins, and are converged to about 5%, except beside narrow peaks and in dips. Those at the Fermi level are averaged over about 0.1 eV, so beside a steep edge they take in its tail.", "The rest of the states lies in shells that aren't named, such as most elements' outer s, or in no orbital, as between the atoms. Most metals' empty p shells aren't projected on, so their neighbours' counts and shares take in part of that weight.", "These states are calculated without spin–orbit coupling, which would split Au 5d."], "caution": "The crystal's structure or ground state is in some doubt; see the notes after the results.", "structure": {"cell": {"a": 4.327, "b": 24.676, "c": 6.405}, "sites": [["Zr", "4a", 0, 0.0096, 0.0094], ["Zr", "4a", 0, 0.3266, 0], ["Au", "4a", 0, 0.105, 0.2888], ["Au", "4a", 0, 0.2721, 0.4875], ["Au", "4a", 0, 0.4481, 0.2216], ["Zn", "4a", 0, 0.1072, 0.7042], ["Zn", "4a", 0, 0.2047, 0.1914], ["Zn", "4a", 0, 0.2052, 0.7869], ["Zn", "4a", 0, 0.3755, 0.5173], ["Zn", "4a", 0, 0.4494, 0.8043]], "relaxed_in": "r²SCAN", "starting_structure": "a calculated one from the Alexandria database"}, "values": {"filled_shells": {"Zr 4d": {"electrons_per_atom": 3.4, "centre_eV": -1.99, "lower_mark_eV": -6.3, "upper_mark_eV": -0.2}, "Au 5d": {"electrons_per_atom": 9.7, "centre_eV": -5.23, "lower_mark_eV": -7.1, "upper_mark_eV": -4.1}, "Zn 3d": {"electrons_per_atom": 10.0, "centre_eV": -7.45, "lower_mark_eV": -7.9, "upper_mark_eV": -6.4}}, "states_at_the_fermi_level_per_eV_per_atom": 0.41, "mean_states_per_eV_per_atom_in_ranges_from_the_fermi_level": {"−1.5 to 0 eV": 0.51, "−0.3 to 0 eV": 0.56, "0 to 0.3 eV": 0.38, "0 to 1.5 eV": 0.41}, "shares_at_the_fermi_level_percent": {"Zr 4d": 56, "Au 5d": 5, "Zn 3d": 1, "the rest": 38}, "states_at_the_fermi_level_per_eV_per_atom_of_its_element": {"Zr 4d": 1.16, "Au 5d": 0.073, "Zn 3d": 0.009}}, "ground_state": {"method": "r²SCAN", "program": "our DFT code", "energy_above_hull_meV_per_atom": 28, "magnetic_order": "ferromagnetic", "kind_of_order_is_decided_in_this_method": false}, "notes_on_the_results": {"notes": ["Within 1.5 eV of the Fermi level the density of states, per eV and atom and averaged over about 0.1 eV, is highest (0.65) at −0.30 eV. Within 1.5 eV of the Fermi level it is lowest (0.36) at +1.35 eV.", "The remaining notes are on the crystal's structure and ground state.", "The magnetic order is undecided, since the lowest states are too close to rank with confidence. DFT often gives a metal weak moments that the real one lacks, so this one's may not be real."]}, "run_times": {"this_property": ["Our DFT code, r²SCAN single point with density of states, 2 runs (20 atoms, 2,560-point k-mesh for the density of states, spin-polarised): 21 min (1,521 k-points) and 29 min (384 k-points) on 16 vCPUs."]}}